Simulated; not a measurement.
{"formula": "Ca5Cu", "space_group": "C2/m", "property": "Bader charges", "method": {"name": "r²SCAN, with Bader's analysis of the density", "program": "our DFT code", "known_error": "In our tests on over 100 crystals, our DFT code's and VASP's mean charges of an element differed by 0.01 e in the median, and by about 0.3 e at most, in perchlorates, where our DFT code's match a calculation with all the electrons."}, "notes": ["A Bader charge is not an oxidation state: in a salt it's usually smaller, and in an alloy it also counts how the atoms share the space.", "Our own script averages the atoms' charges, and gives any maximum of the density on a bond between two like atoms of a non-metal or metalloid to those atoms.", "Electrons between the atoms, as in an electride, count as an atom's unless the density has a maximum there."], "caution": "Some of these results are doubtful; see the notes after them.", "values": {"mean_charges_e": {"Ca": null, "Cu": -2.97}, "mean_basin_volumes_Å3": {"Ca": 28.4, "Cu": 59.8}, "electrons_outside_the_atoms_per_formula_unit": null}, "structure": {"cell": {"a": 13.103, "b": 3.778, "c": 9.446, "beta": 113.28}, "sites": [["Ca", "2a", 0, 0, 0], ["Ca", "4i", 0.3264, 0, 0.2165], ["Ca", "4i", 0.3787, 0, 0.6204], ["Cu", "2c", 0, 0, 0.5]], "relaxed_in": "r²SCAN", "starting_structure": "a calculated one from the Alexandria database"}, "ground_state": {"method": "r²SCAN", "program": "our DFT code", "energy_above_hull_meV_per_atom": 75, "magnetic_order": "none"}, "notes_on_the_results": {"notes": ["The density has maxima away from the nuclei, whose 0.67 electrons per formula unit belong to no atom.", "Some are so faint that a small change of the density could remove them. Ca has +0.73 e with them and about +0.59 without, so its charge is not settled.", "The basins leave out 6% of the cell, where the density is under 0.001 electrons per bohr³ or belongs to no atom.", "The remaining notes are on the crystal's structure and ground state.", "Another structure of this formula, one from Alexandria in space group Pmma, lies 25 meV per atom below the crystal.", "No moments are counted, by the atomic spheres and the net moment, but the run that gives the ground state's energy is spin-polarised, which the real crystal may not be. Its spin density's absolute value adds up to 0.28 μB per atom. Other results here may be for a state without spin."]}, "run_times": {"this_property": ["Our DFT code, r²SCAN single point with Bader charges (6 atoms, 432 k-points, spin-polarised): 90 s on 16 vCPUs (Intel Xeon)."]}}